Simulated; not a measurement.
{"film": "Mo3Si", "face": "Mo₃Si(110)", "precursor": "Mo(CO)6", "co_reactants": ["SiH2I2"], "about": "A calculated cycle of thermal atomic layer deposition (ALD), in growth on one face of the film itself, so it says nothing of nucleation on another material. Its values are calculated, and use a measurement only where they say so. The precursor and the process may never have been tried, and volatility wasn't calculated. * marks an adsorbed species, (g) a gas and (s) a solid. Formulas show which atoms are joined, and no multiple bonds.", "caveat": "In rev-vdW-DF2's tests of this slab with Cl, CO and an adatom, a finer k-mesh than the energies' moved an energy of adsorption by up to 0.008 eV (0.5%), a wider cell (where the site was the same) by 0.005 eV (0.3%), and more held layers by 0.05 eV (3.1%), where the percentages are of those energies' mean size.", "series": ["Thermal ALD on Mo₃Si(110) with SiH2I2, in which the metal's precursor changes", "Thermal ALD on Mo₃Si(110) from Mo(CO)6, in which the co-reactant changes", "Thermal ALD from Mo(CO)6 and SiH2I2, in which the film or its face changes"], "conditions": "Mo(CO)6 at 10 Pa for 2 s, then SiH2I2 at 100 Pa for 10 s, each followed by 5 s in vacuum.", "method": {"slab": "The slab was cut from the crystal at rev-vdW-DF2's lattice (a = 4.891 Å), and is 6.7 Å thick, with its lowest 44% of atoms held and Si outermost. In rev-vdW-DF2 it had the lowest surface energy of 15 endings of 5 low-index faces that aren't polar, each in its smallest cell, at chemical potentials midway between those of the film's equilibria with its two neighbouring solids.", "dft": "Plane-wave PAW DFT in our DFT code. Each adsorbed fragment and each step was calculated alone on a slab about 11 to 14 Å wide. Learned potentials proposed poses and paths, and rev-vdW-DF2 gave the structures and the adsorbates' harmonic vibrations. r²SCAN+rVV10, optB88-vdW and RPBE are single points on those. optB88-vdW is close kin to rev-vdW-DF2, so their agreement shows little. RPBE has no dispersion, and can leave a molecule unbound on those structures, which acts as a false barrier to its landing, so its kinetics means little for bulky precursors.", "network": "The steps were listed by rule: the loss of each ligand, the scissions of small fragments, chosen transfers of H and of ligands, and the ways to volatile products. A step outside that list may be faster. A metal complex or silane that any of our cycles doses is taken only in the pose in which it lands, even where a step makes it on the face. Some have a form that is lower by 0.2 to about 2 eV, so such a step can be far too slow. No step here joins C* to C2*, which can matter. ", "rates": "Harmonic transition-state theory, on the adsorbates' own modes less a saddle's lowest, with those under 50 cm⁻¹ raised to that, and ideal gases with their full entropy. There's no tunnelling, and equivalent paths count once. Diffusion and a molecule's landing in its adsorbed state are assumed to have no barrier. An atom joins or leaves a solid, with no barrier, as a bare adatom. On a flat face a lone one usually lies well above the solid, so the last ligand may leave more easily at a real step or island. A metal atom can also do so with one of the face's O, as at a kink, and in a further run with one halogen. Either can give etching, which may or may not be real. Where DFT's layers of a compound film's own elements, or of Al or Zn, gather into islands, atoms also pass straight between those and the solids, which can speed etching as well as growth, though a step's values are a lone adatom's. Other atoms first have to leave theirs.", "simulation": "Our own mean-field rate equations, with 15 sites a nm² and nothing fitted to measurements, ran from the clean face for up to 100 cycles. Residues can go on building up for thousands, so even a growth that isn't marked as still changing may later fall, or stop. By-products never return, one with a metal, Si or B but no C or H leaves no faster than its vapour pressure in that functional allows (where it isn't also a reactant, and the calculated solids and 100 Pa of O2 can make it up; RPBE's is often many powers of ten above the others', and can give false etching), and the face keeps its structure. In a cycle, residues stay on top and block the face, and a solid that their chemical potentials favour is only noted. The precursor was also run by itself, on the steps that all its cycles on this face share, and once more with its metal's carbides, nitrides, oxides and phosphides free to grow and one atomic layer of the film within reach. Any carbon of its own can also become graphite, with no barrier, in a third such run, and in no other. In those three its own O, and its N except on a nitride, are crowded as its other fragments are. No other solid has a surface of its own, so the model can miss the growth of an oxide that ends a real window. The cycles ended sooner only where they repeated exactly, or were very slow to integrate. Any others are marked as still changing if their deposit varied by over 5% plus 0.005 atoms a nm² in the last 30, unless they swing. A swing's mean can depend on the time steps. The metal and each calculated compound of the film's two elements can grow, with no barrier to nucleation or to mixing, though a bare metal atom reaches a compound only through its pure solid, and one atomic layer of the earlier film can react in each cycle, or in the whole of a reactant's run by itself. Many windows rest on that depth. Si or B that nothing takes up stays adsorbed, so its dose limits itself by assumption. Bare foreign adatoms that are under 1e-20 a site name no solid, unless the face also holds islands of them, or bare carbon chains.", "crowding": "A fragment's binding weakens as in DFT's layers of it, or of one with the same two or more atoms other than H, and steeply beyond the densest, which a small cell can make too sharp for a large ligand. Any other, and NH3, is raised by the layer's spreading pressure times its van der Waals footprint, and if it's volatile by at most its binding. Any attraction in DFT's layers is left out, unless single atoms gather into islands. A gas with a calculated vapour pressure counts as volatile above 1e-4 Pa, a sharp switch that can itself start or stop the growth. Only this cycle's own layers lend their curves, so another cycle on this face may crowd the same fragment differently. A molecule that may lie on top of the layer takes almost no room, so one that evaporates slowly can pile up past a layer. A metal complex's saddle is raised as its reactants are, and any other by the mean of its two sides. There are no hydrogen bonds between unlike species, so NH3 and H2O are hindered too much. In 5678 of our rev-vdW-DF2 calculations of a fragment or a saddle in a layer of another, made after this rule was chosen, the mean rise was 0.52 eV, and 0.80 eV by this rule, whose mean error was 0.50 eV (77% of the rises' mean size). 40% of those layers were of O, CO, Cl or F, and 75% on pure metals. A full layer can jam, since a step's products need their whole size in it, which can give a false lack of growth. Growth can be very sensitive to those sizes: making one residue 7% smaller cut one cycle's a hundredfold, and giving fragments that differ only in H their own sizes, in place of one, moved some onsets by over 200 K, in several functionals alike. The model also assumes that H crowds only H, that bare metal atoms crowd only each other, that a co-reactant's own O, N, halogen, Si, B, Al or Zn species crowd only each other (but for O beside a halide or oxide precursor), and that all the rest crowd each other. In DFT's layers those groups do crowd each other. The assumption stands in for a real layer's defects and for reactions on top of it, so the groups' amounts can add up to more than a real face holds. One further run has a single group."}, "checks_against_measurements": ["This model missed our pass mark against published processes (70% of each outcome right, and temperatures within 50 K, better than guessing their median and 75% in order). So did an earlier version, whose cases guided its changes. It ran at its own doses, on flat faces, and is fitted to no case, but wasn't built blind to any. Growth counted, self-limited or not, at any temperature that the paper tried, unless one foreign solid stayed favoured. The figures are rev-vdW-DF2's. Its new cases are too few for a pass. Of 6 processes that grew the metal, it grew it in 3, but all of those are just old cases with one more dose. In 6 that grew an oxide or a nitride, it grew no metal, but nothing else either. For 7 precursors, its temperatures of decomposition were a mean 219 K from the published ones (42% of the absolute temperature; +162 K with its sign), or 120 K (23%; +40 K) if their carbon can become graphite, against 85 K for guessing their median. Many of the published ones are only upper bounds, and one is disputed. On the old cases, which are no test of the changes, it grew the metal in 19 of the 24 that did (RPBE in 4, and rev-vdW-DF2 in 2 if every adsorbate crowds every other), and wrongly in 3 of the 11 that didn't. It was off by 78 K (16%; +58 K) in 18 lowest reported temperatures of growth, against 47 K for guessing, and by 267 K (50%; +255 K) in 8 of decomposition, or 126 K (24%; +37 K) with graphite, against 86 K. Temperatures outside 50 to 650 °C count as those ends, and without graphite 9 of the 15 precursors didn't decompose below 650 °C. Most of the processes that grew the metal burn the ligands of Ru, Rh or Ir, and none confirms the model's growth from a chloride, or of a silicide or an aluminide.", "Against the tabulated enthalpies of 26 whole reactions of 12 precursors (halides, carbonyls and RuO₄), for each molecule of precursor, the mean absolute error was 1.57 eV (47% of the mean size) in rev-vdW-DF2, 1.59 (47%) in r²SCAN+rVV10, 1.94 (57%) in optB88-vdW and 1.76 (52%) in RPBE. Every one was too far uphill in every method, so the methods' spread doesn't show this error. VASP repeated three of them in all but RPBE, and was a further 0.05 to 0.36 eV uphill (2% to 13% of the error). In rev-vdW-DF2, 93 differences between them of over 0.3 eV (5.1 on average) were 15% off, and 95% had the right sign. So rev-vdW-DF2 missed our pass mark (0.5 eV and 15%). For 3 that burn two precursors' ligands, the mean absolute error was 5.53 eV (8.9% of the mean size) in rev-vdW-DF2, 4.46 (7.1%) in r²SCAN+rVV10, 5.67 (9.1%) in optB88-vdW and 4.88 (7.8%) in RPBE. So rev-vdW-DF2 missed our pass mark (the same).", "Against 15 barriers of small molecules on Ru, Rh, Ir and NiAl, derived from measurements (three are those of functionals that match molecular beams, one of them RPBE), the mean absolute error was 0.41 eV (46% of the mean size) in rev-vdW-DF2, 0.50 (55%) in r²SCAN+rVV10, 0.35 (39%) in optB88-vdW and 0.16 (18%) in RPBE. On average rev-vdW-DF2 put the 7 from the gas 0.56 eV (77%) too low, the 5 splittings on the surface 0.29 eV (31%) too low and the 3 recombinations 0.28 eV (22%) too high. In rev-vdW-DF2, 29 differences between them of over 0.2 eV (0.87 on average) were 58% off, and 86% had the right sign. So rev-vdW-DF2 missed our pass mark (0.2 eV and 25%, with differences under 50% off and 85% right in sign). RPBE met it. Trends between faces are barely tested. No measured case had a halogen, a precursor or a large ligand, or was on Mo or a silicide.", "Against 9 binding energies of H, O and small molecules on Ru, Rh and Ir, derived from measurements, the mean absolute error was 0.33 eV (29% of the mean size) in rev-vdW-DF2, 0.49 (43%) in r²SCAN+rVV10, 0.33 (29%) in optB88-vdW and 0.29 (25%) in RPBE. In rev-vdW-DF2, all of them were too strong. RPBE's error is mostly that of NH₃ and two alkanes, which it binds too weakly or not at all. In rev-vdW-DF2, 7 differences between them of over 0.2 eV (0.61 on average) were 25% off, and 100% had the right sign. So rev-vdW-DF2 missed our pass mark (0.2 eV and 25%, with differences under 50% off and 85% right in sign). Trends between faces are barely tested. No measured case had a halogen, a precursor or a large ligand, or was on Mo or a compound."], "this_network": {"fragments": 61, "steps": {"with a saddle": 81, "with no saddle on their lowest proposed path": 3, "with an estimated top": 3, "dropped, since a fragment of theirs falls apart by itself": 1}, "layers": 15}, "how_steps_are_given": "Each functional's list is the reaction energy and the barrier (electronic, in eV), and log10 of the rate constant per second at 200, 300 and 400 °C. All are for the bare face, and count from reactants that lie apart, so crowding changes them. A rate is the constant times each reactant's coverage, and a landing's is for one site at its dose's pressure. The bonds and the prefactor are rev-vdW-DF2's, and the prefactor goes with the electronic barrier at 300 °C. The lists of fastest steps rank only scissions, chosen transfers and desorption, and not additions or most other reverse steps, which may be faster.", "cycle": {"simulation": "rev-vdW-DF2's at 400 °C", "outcome": "no growth of Mo3Si", "route": "A closed route for one unit of film, which doesn't run at any useful rate. It's pieced together from the commonest steps in any of that simulation's cycles, with a preference for taking up a co-reactant and for ordinary by-products.", "net": {"reaction": "3 Mo(CO)6(g) + 2 SiH2I2(g) → Mo3Si(s) + SiI4(g) + 18 CO(g) + 2 H2(g)", "electronic energy, and free energy at 200, 300 and 400 °C with each gas at 1 bar, in eV": {"rev-vdW-DF2": [13.8, 2.19, -0.01, -2.18], "r²SCAN+rVV10": [14.29, 2.68, 0.48, -1.69], "optB88-vdW": [13.99, 2.38, 0.18, -1.99], "RPBE": [12.53, 0.92, -1.28, -3.45]}, "agreement": "The functionals disagree on the sign at 300 °C, where they differ by up to 1.76 eV, or 361% of its mean size.", "by_other_methods": {"about": "Enthalpy at 298 K, partly from measurement. The gases and the solid's free atoms are in each method, in Gaussians, with rev-vdW-DF2's vibrations. The atoms condense by their elements' measured enthalpies of sublimation (CRC Handbook, 2000), and a compound forms from its elements in rev-vdW-DF2. It has no spin–orbit coupling, whose lowering of a heavy atom would put deposition further downhill. No rate or simulation uses it. Against the tabulated enthalpies of 12 reductions of gaseous halides and oxides by H₂, the mean absolute error was 0.46 eV (20% of the mean size) in ωB97M-V, 0.55 (23%) in ωB97M(2) and 0.35 (15%) in CCSD(T). So ωB97M-V missed our pass mark (0.5 eV and 15%). On the 26 reactions by which the slabs' methods were checked, the mean absolute error was 0.72 eV (21% of the mean size) in ωB97M-V, 0.85 (25%) in ωB97M(2) and 0.32 (9.4%) in CCSD(T). On the 3 that burn ligands, the mean absolute error was 1.68 eV (2.7% of the mean size) in ωB97M-V, 1.68 (2.7%) in ωB97M(2) and 0.32 (2.1%) in CCSD(T) (on the 1 that gave a value). No scored case had Rh or Ir.", "enthalpy_at_25_°C_eV": {"CCSD(T)": 6.22, "ωB97M-V": 5.13, "ωB97M(2)": 7.73}}}, "doses": [{"dose": "Mo(CO)6", "sum": "3 Mo(CO)6(g) + Si* → Mo3Si(s) + 18 CO(g)", "steps": [{"step": "Mo(CO)6(g) → Mo(CO)6*", "times": "3", "rev-vdW-DF2": [-0.39, 0.0, 3.7, 3.2, 2.9], "r²SCAN+rVV10": [-0.51, 0.0, 3.7, 3.7, 3.6], "optB88-vdW": [-0.53, 0.0, 3.7, 3.7, 3.6], "RPBE": [0.34, 0.34, -4.1, -3.2, -2.6]}, {"step": "Mo(CO)6* → Mo(CO)5* + CO*", "times": "3", "rev-vdW-DF2": [-2.21, 4.9, 6.1, 7.0], "r²SCAN+rVV10": [-2.17, 0.8, 3.9, 5.3, 6.3], "optB88-vdW": [-1.93, 4.1, 5.4, 6.4], "RPBE": [-1.06, 1.68, -5.4, -2.4, -0.3], "bonds_at_the_saddle": "Mo–C 2.46 Å", "log10_prefactor": 12.4}, {"step": "Mo(CO)5* → Mo(CO)4* + CO*", "times": "3", "rev-vdW-DF2": [-0.89, 0.28, 9.7, 10.3, 10.7], "r²SCAN+rVV10": [-0.93, 0.26, 10.0, 10.5, 10.9], "optB88-vdW": [-0.97, 0.21, 10.5, 10.9, 11.2], "RPBE": [-1.26, 0.05, 12.2, 12.3, 12.4], "bonds_at_the_saddle": "Mo–C 2.94 Å", "log10_prefactor": 12.8}, {"step": "Mo(CO)4* → Mo(CO)3* + CO*", "times": "3", "note": "Its lowest proposed path had no saddle. Any further barrier is the height of a pose on that path over the lowest one.", "rev-vdW-DF2": [-0.82, 8.8, 9.4, 9.8], "r²SCAN+rVV10": [-0.82, 0.36, 8.5, 9.1, 9.6], "optB88-vdW": [-0.74, 0.4, 8.1, 8.8, 9.3], "RPBE": [-0.69, 0.54, 6.5, 7.5, 8.2], "log10_prefactor": 12.3}, {"step": "Mo(CO)3* → Mo(CO)2* + CO*", "times": "3", "rev-vdW-DF2": [0.25, 0.51, 7.1, 8.0, 8.7], "r²SCAN+rVV10": [0.32, 0.54, 6.8, 7.8, 8.5], "optB88-vdW": [0.25, 0.53, 6.9, 7.8, 8.5], "RPBE": [0.24, 0.67, 5.4, 6.6, 7.4], "bonds_at_the_saddle": "Mo–O 2.77 Å", "log10_prefactor": 12.5}, {"step": "Mo(CO)2* → Mo(CO)* + CO*", "times": "3", "note": "Its lowest proposed path had no saddle. Any further barrier is the height of a pose on that path over the lowest one.", "rev-vdW-DF2": [0.11, 8.0, 8.8, 9.3], "r²SCAN+rVV10": [0.18, 0.45, 7.7, 8.5, 9.1], "optB88-vdW": [0.11, 0.44, 7.8, 8.5, 9.1], "RPBE": [0.12, 0.58, 6.2, 7.3, 8.0], "log10_prefactor": 12.4}, {"step": "Mo(CO)* → Mo* + CO*", "times": "3", "rev-vdW-DF2": [0.11, 0.35, 8.3, 8.9, 9.4], "r²SCAN+rVV10": [0.14, 0.35, 8.3, 8.9, 9.4], "optB88-vdW": [0.13, 0.4, 7.9, 8.6, 9.1], "RPBE": [0.18, 0.57, 6.0, 7.0, 7.7], "bonds_at_the_saddle": "Mo–O 2.65 Å", "log10_prefactor": 12.0}, {"step": "CO* → CO(g)", "times": "18", "rev-vdW-DF2": [1.69, 1.69, -1.4, 1.5, 3.6], "r²SCAN+rVV10": [1.72, 1.72, -1.8, 1.2, 3.3], "optB88-vdW": [1.66, 1.66, -1.1, 1.8, 3.8], "RPBE": [1.3, 1.3, 2.7, 4.9, 6.5], "log10_prefactor": 16.3}, {"step": "Mo* → Mo(s)", "times": "3", "reaction_energy_eV": {"rev-vdW-DF2": -1.19, "r²SCAN+rVV10": -1.27, "optB88-vdW": -1.19, "RPBE": -1.09}}, {"step": "3 Mo(s) + Si* → Mo3Si(s)", "reaction_energy_eV": {"rev-vdW-DF2": -0.87, "r²SCAN+rVV10": -1.03, "optB88-vdW": -0.8, "RPBE": -0.95}}]}, {"dose": "SiH2I2", "sum": "2 SiH2I2(g) → SiI4(g) + 2 H2(g) + Si*", "steps": [{"step": "SiH2I2(g) → SiH2I2*", "times": "2", "rev-vdW-DF2": [-1.87, 0.0, 4.7, 4.6, 4.6], "r²SCAN+rVV10": [-1.96, 0.0, 4.7, 4.6, 4.6], "optB88-vdW": [-1.75, 0.0, 4.7, 4.6, 4.6], "RPBE": [-0.91, 0.0, 4.7, 4.6, 4.6]}, {"step": "SiH2I2* → SiHI2* + H*, with no saddle by assumption", "times": "2", "note": "Many starts of SiH2I2* fell apart as they relaxed on the learned potential PET-MAD, so the simulation lets it split and rejoin with no saddle, beside any path that has one. DFT didn't test that.", "reaction_energy_eV": {"rev-vdW-DF2": -0.21, "r²SCAN+rVV10": -0.08, "optB88-vdW": -0.24, "RPBE": 0.09}}, {"step": "SiHI2* → SiI2* + H*", "rev-vdW-DF2": [0.18, 0.62, 6.8, 7.9, 8.6], "r²SCAN+rVV10": [0.27, 0.54, 7.6, 8.6, 9.2], "optB88-vdW": [0.28, 0.69, 6.1, 7.3, 8.1], "RPBE": [0.47, 8.4, 9.2, 9.8], "bonds_at_the_saddle": "Si–H 1.85 Å", "log10_prefactor": 13.4}, {"step": "SiHI2* → SiHI* + I*", "rev-vdW-DF2": [-0.04, 0.2, 10.7, 11.1, 11.3], "r²SCAN+rVV10": [-0.07, 0.22, 10.5, 10.9, 11.2], "optB88-vdW": [-0.02, 0.21, 10.6, 11.0, 11.3], "RPBE": [-0.07, 0.23, 10.4, 10.8, 11.1], "bonds_at_the_saddle": "Si–I 3.30 Å", "log10_prefactor": 12.8}, {"step": "SiHI* → SiI* + H*", "rev-vdW-DF2": [0.24, 0.24, 10.1, 10.6, 11.0], "r²SCAN+rVV10": [0.15, 0.15, 11.1, 11.5, 11.7], "optB88-vdW": [9.2, 9.9, 10.3], "RPBE": [0.08, 0.08, 11.8, 12.0, 12.2], "bonds_at_the_saddle": "Si–H 2.36 Å", "log10_prefactor": 12.8}, {"step": "SiI* → Si* + I*", "rev-vdW-DF2": [-0.41, 0.15, 10.8, 11.1, 11.3], "r²SCAN+rVV10": [-0.35, 0.16, 10.8, 11.1, 11.3], "optB88-vdW": [-0.34, 0.23, 10.0, 10.4, 10.7], "RPBE": [-0.11, 0.28, 9.4, 10.0, 10.3], "bonds_at_the_saddle": "Si–I 2.52 Å", "log10_prefactor": 12.5}, {"step": "SiI2* + I* → SiI3*", "rev-vdW-DF2": [0.14, 0.3, 9.0, 9.5, 9.9], "r²SCAN+rVV10": [0.03, 0.21, 9.9, 10.3, 10.6], "optB88-vdW": [0.1, 0.27, 9.3, 9.8, 10.2], "RPBE": [-0.05, 0.13, 10.8, 11.0, 11.2], "bonds_at_the_saddle": "Si–I 3.35 Å", "log10_prefactor": 12.2}, {"step": "SiI3* + I* → SiI4*, with no saddle by assumption", "note": "Many starts of SiI4* fell apart as they relaxed on the learned potential PET-MAD, so the simulation lets it split and rejoin with no saddle, beside any path that has one. DFT didn't test that.", "reaction_energy_eV": {"rev-vdW-DF2": 0.56, "r²SCAN+rVV10": 0.56, "optB88-vdW": 0.56, "RPBE": 0.63}}, {"step": "SiI4* → SiI4(g)", "rev-vdW-DF2": [2.56, 2.56, -9.3, -4.7, -1.6], "r²SCAN+rVV10": [2.46, 2.46, -8.3, -3.9, -0.9], "optB88-vdW": [2.56, 2.56, -9.3, -4.8, -1.6], "RPBE": [0.92, 0.92, 8.1, 9.7, 10.7], "log10_prefactor": 17.7}, {"step": "2 H* → H2*", "times": "2", "rev-vdW-DF2": [-0.2, 0.04, 13.0, 13.1, 13.1], "r²SCAN+rVV10": [-0.16, 0.1, 13.0, 13.1, 13.1], "optB88-vdW": [-0.27, 0.0, 13.0, 13.1, 13.1], "RPBE": [-0.3, 0.0, 13.0, 13.1, 13.1], "bonds_at_the_saddle": "H–H 1.39 Å", "log10_prefactor": 13.4}, {"step": "H2* → H2(g)", "times": "2", "rev-vdW-DF2": [0.38, 0.38, 11.6, 12.2, 12.5], "r²SCAN+rVV10": [0.45, 0.45, 10.9, 11.5, 12.0], "optB88-vdW": [0.32, 0.32, 12.2, 12.6, 12.9], "RPBE": [0.16, 0.16, 13.0, 13.1, 13.1], "log10_prefactor": 15.5}]}]}, "competing_reactions": {"fastest_steps_of_each_reactant_and_ligand": {"Mo(CO)6*": [{"step": "Mo(CO)6* → Mo(CO)6(g)", "rev-vdW-DF2": [0.39, 0.39, 13.0, 13.1, 13.1], "r²SCAN+rVV10": [0.51, 0.51, 11.7, 12.5, 13.0], "optB88-vdW": [0.53, 0.53, 11.5, 12.3, 12.8], "RPBE": [-0.34, 0.0, 13.0, 13.1, 13.1], "log10_prefactor": 16.5}, {"step": "Mo(CO)6* → Mo(CO)5* + CO*", "values": "as above"}], "SiH2I2*": [{"step": "SiH2I2* → SiHI2* + H*, with no saddle by assumption", "values": "as above"}, {"step": "SiH2I2* → SiHI2* + H*", "rev-vdW-DF2": [-0.21, 0.1, 12.4, 12.6, 12.7], "r²SCAN+rVV10": [-0.08, 0.14, 12.0, 12.2, 12.4], "optB88-vdW": [-0.24, 0.1, 12.4, 12.6, 12.7], "RPBE": [0.09, 0.1, 12.1, 12.4, 12.6], "bonds_at_the_saddle": "Si–H 2.18 Å", "log10_prefactor": 13.5}, {"step": "SiH2I2* → SiH2I* + I*", "rev-vdW-DF2": [-0.24, 0.15, 11.1, 11.3, 11.5], "r²SCAN+rVV10": [-0.08, 0.14, 11.2, 11.4, 11.6], "optB88-vdW": [-0.37, 0.16, 10.9, 11.2, 11.4], "RPBE": [-0.06, 0.19, 10.6, 11.0, 11.2], "bonds_at_the_saddle": "Si–I 2.93 Å", "log10_prefactor": 12.6}, {"step": "SiH2I2* → SiH2I2(g)", "rev-vdW-DF2": [1.87, 1.87, -2.1, 1.3, 3.6], "r²SCAN+rVV10": [1.96, 1.96, -3.1, 0.4, 2.9], "optB88-vdW": [1.75, 1.75, -0.8, 2.4, 4.5], "RPBE": [0.91, 0.91, 8.2, 9.8, 10.8], "log10_prefactor": 17.7}], "CO*": [{"step": "CO* → CO(g)", "values": "as above"}, {"step": "CO* → C* + O*", "rev-vdW-DF2": [0.68, 2.01, -8.8, -5.2, -2.6], "r²SCAN+rVV10": [0.72, 2.09, -9.7, -5.9, -3.3], "optB88-vdW": [0.7, 2.04, -9.1, -5.4, -2.8], "RPBE": [1.06, 2.32, -12.1, -7.9, -5.0], "bonds_at_the_saddle": "C–O 1.88 Å", "log10_prefactor": 12.5}]}, "the_precursor_alone": {"about": "One dose and purge of the precursor on the clean face at 400 °C, in rev-vdW-DF2's simulation.", "gases_given_off_less_taken_up_per_nm2": {"CO(g)": 0.092, "Mo(CO)6(g)": -0.015}, "left_on_each_nm2": {}, "one_of_its_routes": "Mo(CO)6(g) → Mo(s) + 6 CO(g)", "steps": [{"step": "Mo(CO)6(g) → Mo(CO)6*", "values": "as above"}, {"step": "Mo(CO)6* → Mo(CO)5* + CO*", "values": "as above"}, {"step": "Mo(CO)5* → Mo(CO)4* + CO*", "values": "as above"}, {"step": "Mo(CO)4* → Mo(CO)3* + CO*", "values": "as above"}, {"step": "Mo(CO)3* → Mo(CO)2* + CO*", "values": "as above"}, {"step": "Mo(CO)2* → Mo(CO)* + CO*", "values": "as above"}, {"step": "Mo(CO)* → Mo* + CO*", "values": "as above"}, {"step": "CO* → CO(g)", "times": "6", "values": "as above"}, {"step": "Mo* → Mo(s)", "values": "as above"}]}, "by_thermodynamics": {"about": "Each reactant's most favourable overall reaction by itself or with the film, whatever its rate, among the calculated solids and this network's gases, by rev-vdW-DF2's free energy at 300 °C.", "Mo(CO)6": {"reaction": "9/2 Mo3Si(s) + Mo(CO)6(g) → 1/2 Mo5Si3(s) + 6 Mo2C(s) + 3 SiO2(s)", "electronic energy, and free energy at 200, 300 and 400 °C with each gas at 1 bar, in eV": {"rev-vdW-DF2": [-16.12, -14.36, -13.98, -13.6], "r²SCAN+rVV10": [-16.93, -15.17, -14.79, -14.42], "optB88-vdW": [-16.72, -14.96, -14.59, -14.21], "RPBE": [-11.7, -9.94, -9.56, -9.18]}, "agreement": "The functionals agree on the sign at 300 °C, where they differ by up to 5.23 eV, or 40% of its mean size."}, "SiH2I2": {"reaction": "2 Mo3Si(s) + SiH2I2(g) → Mo5Si3(s) + MoI2(s) + H2(g)", "electronic energy, and free energy at 200, 300 and 400 °C with each gas at 1 bar, in eV": {"rev-vdW-DF2": [-1.28, -0.95, -0.88, -0.82], "r²SCAN+rVV10": [-1.36, -1.03, -0.96, -0.9], "optB88-vdW": [-1.31, -0.98, -0.91, -0.85], "RPBE": [-0.46, -0.13, -0.06, 0.0]}, "agreement": "The functionals agree on the sign at 300 °C, where they differ by up to 0.90 eV, or 128% of its mean size."}}, "decomposition_in_the_gas": {"method": "Single points in Gaussian bases in our DFT code, on PBE0-D3(BJ) structures, for the single steps that a search with the learned potential OrbMol-v2 found likeliest. Saddles have transition-state theory's rates, and bonds that break without one a ceiling, from rejoining at every collision. The rates are for 10 Pa of the vapour in 100 Pa of N2, and are forward ones alone, so less is lost where the products rejoin. Surfaces, chains and routes of several steps aren't counted, and can be far faster. Against 5 measured rates of silanes' and aluminium alkyls' eliminations at high pressure, the rates were off by a mean factor of 18.1 in ωB97M-V, 19.8 in PBE0-D3(BJ) and 86.0 in r²SCAN-D4. As free-energy barriers, in ωB97M-V, 8 differences between them of over 0.2 eV (0.68 on average) were 29% off, and 100% had the right sign. So ωB97M-V missed our pass mark (tenfold, with differences under 50% off and 85% right in sign). No transition metal's rate was checked, nor the slowing at low pressure. These rates aren't in the simulation.", "Mo(CO)6": {"fastest_at_400_°C": "Mo(CO)6 → Mo(CO)5 + CO", "log10 of a ceiling on the calculated channels' forward rate per second at 200, 300 and 400 °C": {"ωB97M-V": [1.6, 4.4, 5.6], "PBE0-D3(BJ)": [0.0, 3.2, 5.1], "r²SCAN-D4": [0.0, 3.2, 5.1], "ωB97M(2)": [0.3, 3.5, 5.2], "CCSD(T)": [1.2, 4.1, 5.5]}}, "SiH2I2": {"fastest_at_400_°C": "SiH2I2 → SiHI + HI", "log10 of the calculated channels' forward rate per second at 200, 300 and 400 °C": {"ωB97M-V": [-13.2, -8.7, -5.7], "PBE0-D3(BJ)": [-14.2, -9.5, -6.2], "r²SCAN-D4": [-14.1, -9.3, -6.1], "ωB97M(2)": [-13.8, -9.3, -6.1], "CCSD(T)": [-13.5, -9.0, -5.8]}}}}, "simulated_growth": {"about": "Simulated every 25 °C. Growth is the metal's atoms a nm² in the last cycle, and counts from 0.15. It's unlimited, as in chemical vapour deposition, if it's over 30 or if a dose of the precursor by itself still deposits over a quarter as much after 200 to 1,900 s of it, on the shared steps, which lack any traps or routes that this cycle's add. That deposit may then still be changing, by tenfold or more. What one reactant deposits otherwise is named at about that share, and etching is a net loss of the metal. Such rates assume an endless supply of gas. Self-limited growth needn't be saturated, since the cycle may clear the residues that stop a reactant by itself. A window is where growth is self-limited, the metal's share of the deposit is within 9 at.% of the film's, the precursor doesn't go on depositing with its residues, and no foreign solid is named. One is named only if it's favoured at the end of every dose (in unlimited growth, of the precursor's), among the elements and the incomplete set of compounds, nearly all binary, that were calculated. The face also has to hold over one atom a nm² of each of its foreign elements, even if only in whole ligands, so a solid may be favoured within a window too. Of several, the one that gains most for each of its atoms is named, though another may be more stable. All four functionals put every checked deposition from a halide, a carbonyl or RuO4 too far uphill, by about half of its enthalpy's mean size, so a lack of growth, or etching, may be false even where they agree.", "doubt": "Any metal from the precursor by itself grows at this compound face's rates, though it would soon cover the face, so such growth may be false. The precursor's carbon has no sink in the model's main runs, so any that stays shuts the face, and limits the growth by assumption. A lack of deposition by the precursor alone, or a window's upper end, is therefore no sign that it's stable. In the other limit, if its carbon can also become graphite with no barrier, which may be too easy, the precursor alone still stops up to 650 °C in rev-vdW-DF2. Other residues, or fragments that don't reach bare C, can still shut the face, so that is no sign of stability either. ", "rev-vdW-DF2": {"outcomes": {"50 to 650 °C": "no growth of Mo3Si"}, "°C": [100, 150, 200, 250, 300, 350, 400], "Mo in a cycle": [0, 0, 0, 0, 0.005, 0.0092, 0.015], "Si in a cycle": [0, 0, 0, 0.0051, 0.01, 0.018, 0.031], "Mo from the precursor alone, with no sink for its carbon": [0, 0, 0, 0, 0.005, 0.0091, 0.015], "Mo from the precursor alone, if its residues can form solids, and its carbon graphite, with no barrier": [0, 0, 0, 0, 0.005, 0.0091, 0.015], "C left in broken ligands by its first dose": [0, 0, 0, 0, 0, 0, 0], "at_400_°C_where_the_cycles_give_no_growth": {"left_on_each_nm2": {"Si*": 15}, "most_limiting_step": "Mo(CO)6* → Mo(CO)5* + CO*, in the dose and purge of Mo(CO)6. Its barrier on the bare face is 0.71 eV. Made ten times faster both ways, it raises the growth a few cycles later from 0.015 to 0.15, the most of 23 tried that pile up no residue. Over the last 20 of 200 more cycles the mean growth is 0.15 with that haste, and 0.015 without."}}, "r²SCAN+rVV10": {"outcomes": {"50 to 650 °C": "no growth of Mo3Si"}, "°C": [100, 150, 200, 250, 300, 350, 400], "Mo in a cycle": [0, 0, 0, 0, 0.0092, 0.016, 0.025], "Si in a cycle": [0, 0, 0, 0.0098, 0.018, 0.032, 0.051], "Mo from the precursor alone, with no sink for its carbon": [0, 0, 0, 0, 0.0091, 0.016, 0.025], "Mo from the precursor alone, if its residues can form solids, and its carbon graphite, with no barrier": [0, 0, 0, 0, 0.0091, 0.016, 0.025], "C left in broken ligands by its first dose": [0, 0, 0, 0, 0, 0, 0], "at_400_°C_where_the_cycles_give_no_growth": {"left_on_each_nm2": {"Si*": 15}, "most_limiting_step": "Mo(CO)6* → Mo(CO)5* + CO*, in the dose and purge of Mo(CO)6. Its barrier on the bare face is 0.80 eV. Made ten times faster both ways, it raises the growth a few cycles later from 0.025 to 0.25, the most of 21 tried that pile up no residue. Over the last 20 of 200 more cycles the mean growth is 0.25 with that haste, and 0.025 without."}}, "optB88-vdW": {"outcomes": {"50 to 575 °C": "no growth of Mo3Si", "600 to 650 °C": "unlimited growth, off the film's composition"}, "°C": [100, 150, 200, 250, 300, 350, 400], "Mo in a cycle": [0, 0, 0.0052, 0.01, 0.018, 0.029, 0.044], "Si in a cycle": [0, 0, 0.01, 0.02, 0.035, 0.058, 0.089], "Mo from the precursor alone, with no sink for its carbon": [0, 0, 0.005, 0.01, 0.018, 0.029, 0.044], "Mo from the precursor alone, if its residues can form solids, and its carbon graphite, with no barrier": [0, 0, 0.005, 0.01, 0.018, 0.029, 0.044], "C left in broken ligands by its first dose": [0, 0, 0, 0, 0, 0, 0], "at_400_°C_where_the_cycles_give_no_growth": {"left_on_each_nm2": {"Si*": 14}, "most_limiting_step": "Mo(CO)6* → Mo(CO)5* + CO*, in the dose and purge of Mo(CO)6. Its barrier on the bare face is 0.79 eV. Made ten times faster both ways, it raises the growth a few cycles later from 0.044 to 0.44, the most of 29 tried that pile up no residue. Over the last 20 of 200 more cycles the mean growth is 0.44 with that haste, and 0.044 without."}}, "RPBE": {"outcomes": {"50 to 650 °C": "no growth of Mo3Si"}, "°C": [100, 150, 200, 250, 300, 350, 400], "Mo in a cycle": [0, 0, 0, 0, 0, 0, 0], "Si in a cycle": [0, 0, 0, 0, 0, 0, 0], "Mo from the precursor alone, with no sink for its carbon": [0, 0, 0, 0, 0, 0, 0], "Mo from the precursor alone, if its residues can form solids, and its carbon graphite, with no barrier": [0, 0, 0, 0, 0, 0, 0], "C left in broken ligands by its first dose": [0, 0, 0, 0, 0, 0, 0], "at_400_°C_where_the_cycles_give_no_growth": {"left_on_each_nm2": {"Si*": 9.2}}}, "rev-vdW-DF2, if every adsorbate crowds every other": {"50 to 650 °C": "no growth of Mo3Si"}, "rev-vdW-DF2, if a metal atom can join or leave the film with one halogen, as at a kink": {"50 to 650 °C": "no growth of Mo3Si"}}, "one_simulated_cycle": {"about": "Cycle 100 of rev-vdW-DF2's simulation at 400 °C, on each nm². Only the largest amounts are given.", "doses": [{"dose": "Mo(CO)6", "gases_given_off_less_taken_up": {"CO(g)": 0.092, "Mo(CO)6(g)": -0.015}, "left_after_its_purge": {"Si*": 15}, "change_in_solids": {}}, {"dose": "SiH2I2", "gases_given_off_less_taken_up": {"SiH2I2(g)": -170, "H2(g)": 170, "SiI2(g)": 170, "I2(g)": 0.023, "I(g)": 0.015}, "left_after_its_purge": {"Si*": 15}, "change_in_solids": {}}]}, "simulated_window_up_to_400_°C": {"rev-vdW-DF2": "none", "r²SCAN+rVV10": "none", "optB88-vdW": "none", "RPBE": "none", "agreement": "No functional has one.", "rev-vdW-DF2, if every adsorbate crowds every other": "none", "rev-vdW-DF2, if a metal atom can join or leave the film with one halogen, as at a kink": "none"}}